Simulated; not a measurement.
{"formula": "InN", "space_group": "P6_3mc", "property": "the elastic constants, and the bulk, shear and Young's moduli, in a hybrid", "method": {"name": "small strains in a hybrid, starting from the crystal as relaxed in r²SCANh", "program": "dft", "run_in": "r²SCANh", "as_run": ["The DFT code strained the relaxed crystal in r²SCANh. Its stresses are corrected for a coarse k-mesh by runs of r²SCAN. r²SCAN has next to no gap there, so that correction is rough. With unscreened exchange a metal's shear constants may be further off."], "in_general": "The crystal is strained slightly along each independent direction, in the hybrid that relaxed it and its own magnetic order. Each cell's atoms are relaxed on a coarse k-mesh, and r²SCAN's change of stress on a fine one corrects for that, except in a magnetic or correlated insulator, or where a strain nearly closes r²SCAN's gap. The moduli are Hill's means at 0 K. The DFT code relaxes the crystal and each strained cell's atoms, and gives the stresses. Our own scripts combine them and fit the constants."}, "caution": "Some of these results are doubtful; see the notes after them.", "structure": {"cell": {"a": 3.537, "c": 5.7}, "sites": [["In", "2b", "1/3", "2/3", 0], ["N", "2b", "1/3", "2/3", 0.3796]], "relaxed_in": "r²SCANh", "starting_structure": "a measured one from the Crystallography Open Database"}, "values": {"bulk_modulus_in_GPa": 146, "shear_modulus_in_GPa": 60, "Young's_modulus_in_GPa": 157}, "notes_on_the_results": {"notes": ["The DFT code strained the relaxed crystal in r²SCANh. Its stresses are corrected for a coarse k-mesh by runs of r²SCAN. r²SCAN has next to no gap there, so that correction is rough. With unscreened exchange a metal's shear constants may be further off.", "Elastic constants in GPa (atoms relaxed under strains of about 2%, x along a and y in the plane of a and b): C₁₁ = 234, C₁₂ = 115, C₁₃ = 95.6, C₃₃ = 236, C₄₄ = 53.7.", "A polycrystal, by Hill's mean: bulk modulus 146 GPa, shear modulus 59.6 GPa, Young's modulus 157 GPa, Poisson's ratio 0.32.", "With 700 k-points on the coarse mesh in place of 486, the bulk and shear moduli are 146 and 59.5 GPa, and single strains' stiffnesses move by up to 1%.", "Held at the hybrid's lattice and not its own, and with its atoms relaxed, r²SCAN gives a bulk modulus of 146 GPa and a shear modulus of 56.2 GPa."], "on_the_method": {"caveats": ["With 700 k-points on the coarse mesh in place of 486, the bulk and shear moduli are 146 and 59.5 GPa, and single strains' stiffnesses move by up to 1%."]}}, "run_times": {"this_calculation": ["r²SCAN relaxation in a fixed cell for the elastic constants, 5 runs (4 atoms, 5,733 k-points): from 10 s (1 step) to 84 s (3 steps) on 16 vCPUs, summing to 3.1 min.", "r²SCANh relaxation in a fixed cell for the elastic constants, 4 runs (4 atoms, 486 k-points): from 43 s (2 steps) to 3.1 min (3 steps) on 16 vCPUs (AMD EPYC), summing to 7.8 min.", "r²SCAN single point for the elastic constants, 10 runs (4 atoms): from 2 s (486 k-points) to 8 s (5,733 k-points) on 4 vCPUs (AMD EPYC), summing to 48 s.", "r²SCAN single point for the elastic constants, 2 runs (4 atoms, 5,733 k-points): 12 s each on 16 vCPUs (AMD EPYC).", "r²SCANh single point for the elastic constants, 4 runs (4 atoms, 700 k-points): 36 s to 1.7 min each on 16 vCPUs (Intel Xeon), summing to 4.3 min.", "Together these used 4.2 vCPU-hours."]}}